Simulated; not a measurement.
{"formula": "CaNiP2O7", "space_group": "P2_1/c", "property": "refractive index and optical absorption", "method": {"name": "r²SCAN+U by independent particles, moved to HSE06's gap, without excitons, local fields, phonons or spin–orbit coupling", "program": "dft", "known_error": "We have no test on magnets, and in our tests on 54 other crystals with direct gaps over 1.2 eV, it missed the refractive index measured below the gap by 3% on average."}, "notes": ["In a magnet one shift for all transitions is crude, and those within an ion's own shell, which colour many such crystals, are missing.", "The onsets share the error of HSE06's gap. In our tests on 44 magnetic insulators of 3d metals, HSE06 missed the measured gap, mostly an edge of absorption, by 0.7 eV on average, and was usually too wide.", "Coordinates of k are in the reciprocal axes of the conventional cell.", "The remaining notes are on the crystal's structure and ground state.", "In our tests on oxides of divalent Mn or Ni, the gap in r²SCAN with a U was mostly too narrow, by up to 1.8 eV.", "r²SCAN+U can choose the wrong magnetic order, or give one to a crystal that really has none."], "caution": "The crystal's structure or ground state is in some doubt; see the notes after the results.", "values": {"refractive_index_at_long_wavelengths": 1.68, "electronic_permittivity": 2.82, "refractive_index_at_589_nm": 1.69, "refractive_index_at_589_nm_by_polarisation": {"nearly perpendicular to the ab plane": 1.68, "at 4° from a": 1.7, "along b": 1.7}, "birefringence_at_long_wavelengths": 0.025, "birefringence_at_589_nm": 0.026, "abbe_number": 69, "onset_of_direct_absorption_at_1_per_μm_eV": 5.75, "onset_above_band_gap_eV": 0.13, "onset_of_direct_absorption_at_10_per_μm_eV": 7.78, "direct_absorption_at_589_nm_per_μm": 0, "efficiency_of_an_ideal_solar_cell_0.5_μm_thick_by_direct_absorption_percent": 0.0}, "structure": {"cell": {"a": 7.237, "b": 8.651, "c": 8.998, "beta": 116.51}, "sites": [["Ca", "4e", 0.2342, 0.0482, 0.3943], ["Ni", "4e", 0.2713, 0.07, 0.8823], ["P", "4e", 0.0264, 0.7524, 0.9642], ["P", "4e", 0.4579, 0.7279, 0.266], ["O", "4e", 0.0395, 0.1063, 0.643], ["O", "4e", 0.0601, 0.6063, 0.3806], ["O", "4e", 0.1107, 0.2232, 0.9506], ["O", "4e", 0.2446, 0.6915, 0.1057], ["O", "4e", 0.3874, 0.2373, 0.305], ["O", "4e", 0.4459, 0.6249, 0.852], ["O", "4e", 0.4866, 0.5841, 0.374]], "relaxed_in": "r²SCAN+U (U = 2.4 eV on Ni)", "starting_structure": "a calculated one from the Materials Project"}, "ground_state": {"method": "r²SCAN+U", "program": "dft", "energy_above_hull_meV_per_atom": 27, "magnetic_order": "antiferromagnetic", "kind_of_order_is_decided_in_this_method": false}, "notes_on_the_results": {"notes": ["Every transition is moved up by 1.28 eV, which makes the least direct gap 5.66 eV, as in HSE06. The band gap in HSE06 is 5.62 eV, and without phonons nothing is absorbed between the two.", "The transition across r²SCAN+U's least direct gap, at the zone-boundary point k = (0.5, 0, 0), is forbidden or nearly so: its Kane energy 2|p|²/m is under 0.01 eV. No transition at that point up to 3.0 eV higher has a mean Kane energy of 1 eV.", "Some polarisation reaches 1 per μm at 5.71 eV, and at 5.79 eV all of them do, a spread of 0.09 eV. The first polarisation lies at 19° from c and the last at 54° from a, 81° apart.", "Up to 13 eV, the mean ε₂, smoothed by 0.1 eV, has peaks of 0.45 at 6.2 eV and 3.7 at 11.5 eV.", "The remaining notes are on the crystal's structure and ground state.", "Another structure of this formula, a measured one (COD 1537178) in space group P-1, lies 22 meV per atom below the crystal.", "The magnetic order is undecided, since the lowest states are too close to rank with confidence."]}, "run_times": {"this_property": ["HSE06 single point with band energies (44 atoms, 20 k-points, bands at 6 k-points, spin-polarised): 1.7 min on 32 vCPUs (Intel Xeon).", "r²SCAN+U single point with independent-particle optics (44 atoms, 90 k-points, 316 bands, k·p interpolation between the k-points, spin-polarised): 2.2 min on 16 vCPUs (AMD EPYC).", "r²SCAN+U single point with independent-particle optics (44 atoms, 90 k-points, 1 k-point for the optics, 110 empty bands, spin-polarised): 1.9 min on 16 vCPUs (AMD EPYC).", "Together these used 2.0 vCPU-hours."]}}